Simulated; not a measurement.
{"formula": "CaH4P2O8", "space_group": "P-1", "property": "electric field gradients and quadrupole couplings", "method": {"name": "r²SCAN", "program": "dft", "known_error": "In our tests on 74 crystals, 83 quadrupole couplings of various elements lay typically 10% from the measured ones, and within 25% four times in five, though small ones can be far off."}, "notes": ["The gradients are for atoms at rest. Vzz is the tensor's principal value of largest size. A coupling is the size of eQVzz/h, for the isotope's tabulated quadrupole moment Q (Stone, IAEA, INDC(NDS)-0833, 2021). A site's number counts its element's sites in the structure's order.", "Our tests had no ²H. Where water or a CH₃, NH₃ or NH₄ group turns, a measured coupling is an average, and can be far smaller.", "The remaining notes are on the crystal's structure and ground state.", "The gap in r²SCAN is typically 20 to 30% too narrow, by our tests."], "caution": "Some of these results are doubtful; see the notes after them.", "values": {"sites": {"Ca": {"Vzz_1e21_V_per_m2": -2.57, "asymmetry": 0.69, "isotope": "43Ca", "quadrupole_coupling_size_MHz": 2.54, "highest_NQR_line_MHz": 0.516}, "H1": {"Vzz_1e21_V_per_m2": 0.57, "asymmetry": 0.56, "isotope": "2H", "quadrupole_coupling_size_MHz": 0.04, "highest_NQR_line_MHz": 0.035}, "H2": {"Vzz_1e21_V_per_m2": 0.57, "asymmetry": 0.73, "isotope": "2H", "quadrupole_coupling_size_MHz": 0.039, "highest_NQR_line_MHz": 0.037}, "H3": {"Vzz_1e21_V_per_m2": 3.53, "asymmetry": 0.09, "isotope": "2H", "quadrupole_coupling_size_MHz": 0.244, "highest_NQR_line_MHz": 0.188}, "H4": {"Vzz_1e21_V_per_m2": 2.67, "asymmetry": 0.1, "isotope": "2H", "quadrupole_coupling_size_MHz": 0.185, "highest_NQR_line_MHz": 0.143}, "H5": {"Vzz_1e21_V_per_m2": 2.59, "asymmetry": 0.13, "isotope": "2H", "quadrupole_coupling_size_MHz": 0.179, "highest_NQR_line_MHz": 0.14}, "P1": {"Vzz_1e21_V_per_m2": 3.55, "asymmetry": 0.67}, "P2": {"Vzz_1e21_V_per_m2": -4.41, "asymmetry": 0.68}, "O1": {"Vzz_1e21_V_per_m2": -12.5, "asymmetry": 0.97, "Vzz_axis": "at 88° to the line to its nearest atom, an H", "isotope": "17O", "quadrupole_coupling_size_MHz": 7.74, "highest_NQR_line_MHz": 2.06}, "O2": {"Vzz_1e21_V_per_m2": 8.39, "asymmetry": 0.2, "Vzz_axis": "towards a neighbouring P", "isotope": "17O", "quadrupole_coupling_size_MHz": 5.19, "highest_NQR_line_MHz": 1.55}, "O3": {"Vzz_1e21_V_per_m2": 9.51, "asymmetry": 0.74, "Vzz_axis": "towards a neighbouring P", "isotope": "17O", "quadrupole_coupling_size_MHz": 5.89, "highest_NQR_line_MHz": 1.63}, "O4": {"Vzz_1e21_V_per_m2": 8.14, "asymmetry": 0.24, "Vzz_axis": "towards a neighbouring P", "isotope": "17O", "quadrupole_coupling_size_MHz": 5.04, "highest_NQR_line_MHz": 1.5}, "O5": {"Vzz_1e21_V_per_m2": 11.3, "asymmetry": 0.92, "Vzz_axis": "at 33° to the line to its nearest atom, an H", "isotope": "17O", "quadrupole_coupling_size_MHz": 6.97, "highest_NQR_line_MHz": 1.87}, "O6": {"Vzz_1e21_V_per_m2": 11.2, "asymmetry": 0.9, "Vzz_axis": "at 35° to the line to its nearest atom, an H", "isotope": "17O", "quadrupole_coupling_size_MHz": 6.94, "highest_NQR_line_MHz": 1.87}, "O7": {"Vzz_1e21_V_per_m2": 9.3, "asymmetry": 0.7, "Vzz_axis": "at 52° to the line to its nearest atom, an H", "isotope": "17O", "quadrupole_coupling_size_MHz": 5.76, "highest_NQR_line_MHz": 1.6}, "O8": {"Vzz_1e21_V_per_m2": 8.32, "asymmetry": 0.18, "Vzz_axis": "towards a neighbouring P", "isotope": "17O", "quadrupole_coupling_size_MHz": 5.15, "highest_NQR_line_MHz": 1.53}}}, "structure": {"cell": {"a": 5.551, "b": 7.545, "c": 8.225, "alpha": 110.09, "beta": 109.1, "gamma": 93.41}, "sites": [["Ca", "2i", 0.1872, 0.8133, 0.4177], ["H", "1a", 0, 0, 0], ["H", "1h", 0.5, 0.5, 0.5], ["H", "2i", 0.1434, 0.6242, 0.7705], ["H", "2i", 0.2384, 0.4834, 0.0087], ["H", "2i", 0.4124, 0.1766, 0.0629], ["P", "2i", 0.1725, 0.2345, 0.3116], ["P", "2i", 0.4833, 0.2429, 0.8418], ["O", "2i", 0.0346, 0.4159, 0.3218], ["O", "2i", 0.0416, 0.1023, 0.3725], ["O", "2i", 0.1623, 0.1376, 0.1111], ["O", "2i", 0.2338, 0.3194, 0.8141], ["O", "2i", 0.2784, 0.6032, 0.1227], ["O", "2i", 0.4353, 0.7887, 0.968], ["O", "2i", 0.4561, 0.3286, 0.4423], ["O", "2i", 0.4886, 0.073, 0.6814]], "relaxed_in": "r²SCAN", "starting_structure": "a calculated one from the Materials Project"}, "ground_state": {"method": "r²SCAN", "program": "dft", "energy_above_hull_meV_per_atom": 0, "magnetic_order": "none"}, "notes_on_the_results": {"notes": ["By Löwdin's projections, O1's p orbital along the axis of Vzz holds 1.88 electrons, and the two across it 1.59 each on average; O5's p orbital along the axis of Vzz holds 1.47 electrons, and the two across it 1.80 each on average; O6's p orbital along the axis of Vzz holds 1.48 electrons, and the two across it 1.80 each on average. These counts move charge from anions to cations, so they compare only between sites with like neighbours, and to about 0.03 electron. In our tests such counts followed large changes of a gradient, but not always those of about 10%.", "Where the asymmetry is near 1, Vzz's sign and axis say little.", "The remaining notes are on the crystal's structure and ground state.", "Learned potentials relaxed some other structures of this formula and put them higher, and DFT didn't calculate them, so one may still be lower."]}, "run_times": {"this_property": ["r²SCAN single point with electric field gradients (30 atoms, 128 k-points): 12 s on 16 vCPUs (AMD EPYC).", "r²SCAN single point (30 atoms, 128 k-points): 19 s on 16 vCPUs (AMD EPYC).", "Together these used 8.3 vCPU-minutes."]}}